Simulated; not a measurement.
{"formula": "Hg2Cd2ZnSe5", "space_group": "I-4m2", "property": "spin–orbit splittings at the band edges", "method": {"name": "r²SCAN with spin–orbit coupling", "program": "dft", "known_error": "In our tests on 11 semiconductors with no atom heavier than tellurium, r²SCAN's split-off energies were typically 5% under the measured ones (in Carrier and Wei, arXiv:cond-mat/0403409), while its gaps are usually too narrow, and its spin splittings have had only one test against measurement (Sakano et al., arXiv:1205.3005)."}, "notes": ["The bands, and so the gap, were made self-consistent with spin–orbit coupling, with no atom moved.", "The remaining notes are on the crystal's structure and ground state.", "The ground state's two gaps alone don't show whether spin–orbit coupling has inverted the bands."], "caution": "Some of these results are doubtful; see the notes after them.", "structure": {"cell": {"a": 4.239, "c": 30.427}, "sites": [["Hg", "4e", 0, 0, 0.1977], ["Cd", "4e", 0, 0, 0.406], ["Zn", "2a", 0, 0, 0], ["Se", "2c", 0, 0.5, 0.25], ["Se", "4f", 0, 0.5, 0.0424], ["Se", "4f", 0, 0.5, 0.6452]], "relaxed_in": "r²SCAN+rVV10", "starting_structure": "a calculated one, made by putting other elements into a structure from the Materials Project or the Crystallography Open Database and relaxing it with the learned potential PET-OMat"}, "values": {"r²SCAN_gap_without_the_coupling_eV": 0.32, "r²SCAN_gap_with_the_coupling_eV": 0.23, "valence_top_at": "Γ", "conduction_bottom_at": "Γ", "valence_split_off_energy_eV": 0.27, "valence_spin_splitting_meV": 0, "valence_spin_splitting_coefficient_α_eV_Å": 0.22, "conduction_spin_splitting_meV": 0, "conduction_spin_splitting_coefficient_α_eV_Å": 0.05}, "ground_state": {"method": "r²SCAN+rVV10", "program": "dft", "energy_above_hull_meV_per_atom": 23, "magnetic_order": "none"}, "notes_on_the_results": {"notes": ["In so narrow a gap the coupling may have inverted the bands, which this calculation doesn't check.", "r²SCAN's gap with the coupling, 0.23 eV, is well under HSE06's with spin–orbit coupling, 0.66, which can make the spin splittings many times too large.", "Without the coupling, the valence edge at Γ has three levels within 177 meV. With it, the second pair of levels there lies 75 meV lower than the first, and the third 355 meV lower. That fits one threefold level which the crystal field has split, with a split-off energy of 273 meV, though the levels' orbitals weren't examined.", "Without the coupling, the conduction edge isn't a threefold level that lies clear of the other bands, so it gets no split-off energy.", "Spins at the valence edge: the band's two branches lie within 1 meV of each other. Near Γ they part by 2αk, with a linear coefficient α of 0.22 eV Å across [0 0 1] and next to nothing along it. The two branches carry next to no spin. What they have is about 1% of a full spin, and its share on one axis, 50%, doesn't count.", "Spins at the conduction edge: the band's two branches lie within 1 meV of each other. Near Γ they part by 2αk, with a linear coefficient α of 0.05 eV Å across [0 0 1] and next to nothing along it. The spins turn the opposite way to k as k goes round the point, in Dresselhaus's pattern. Their component along any one axis makes up at most 50% of their squared length, with each direction of k weighted by its splitting squared. By the same measure, Rashba's pattern makes up 0%.", "The remaining notes are on the crystal's structure and ground state.", "In r²SCAN+rVV10, a gap as narrow as this crystal's is often half the real one, or less."]}, "run_times": {"this_property": ["r²SCAN single point, 2 runs (10 atoms): 13 s (49 k-points) and 24 s (243 k-points) on 4 vCPUs (AMD EPYC).", "r²SCAN single point with band energies, 3 runs (10 atoms, 81 k-points): from 18 s (bands at 3 k-points) to 37 s (bands at 60 k-points) on 4 vCPUs (AMD EPYC), summing to 73 s.", "r²SCAN+SOC single point with band energies (10 atoms, 81 k-points, with a search for the band edges over many further k-points): 42 s on 16 vCPUs (AMD EPYC).", "Together these used 19 vCPU-minutes."]}}